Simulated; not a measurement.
{"formula": "C8H8EuNO9", "space_group": "P-1", "property": "electric field gradients and quadrupole couplings", "method": {"name": "r²SCAN+rVV10", "program": "dft", "known_error": "In our tests on 74 crystals, none a known magnet or with a U, 83 quadrupole couplings lay typically 10% from the measured ones, but small ones can be far off, and in four salts with nearly degenerate d orbitals Fe's Mössbauer splittings were mostly 1.6 to 3 times too large."}, "notes": ["The gradients are for atoms at rest. Vzz is the tensor's principal value of largest size. A coupling is the size of eQVzz/h, for the isotope's tabulated quadrupole moment Q (Stone, IAEA, INDC(NDS)-0833, 2021). A site's number counts its element's sites in the structure's order.", "Spin–orbit coupling is left out, which can move the gradients at and beside Eu. In our tests it moved some heavy elements' by next to nothing, and Bi's in Bi₂Se₃ by over half.", "The gradients are those of the magnetic state, whose order, uneven filling of the orbitals or slight distortion can give a site a gradient or an asymmetry that the structure's symmetry forbids. Where it makes a site's atoms differ, the largest is given. An NQR line leaves out the hyperfine field of that order, which would split it.", "Our tests had no ²H, and no ¹⁴N in a molecule. Where water or a CH₃, NH₃ or NH₄ group turns, a measured coupling is an average, and can be far smaller.", "The remaining notes are on the crystal's structure and ground state.", "r²SCAN puts Eu's filled 4f levels too high, which narrows the gap of a compound of divalent Eu or closes it, and its volume can be 5% too small. It also binds trivalent Eu too weakly, by about 0.6 eV for each Eu atom beyond its usual error, in our test against measurement.", "Beside the open 4f shell of trivalent Ce, Eu or Yb, the gap in r²SCAN+rVV10 usually opens at the 4f levels, and was 4 to 8 times too narrow in our tests on five oxides.", "r²SCAN+rVV10 can choose the wrong magnetic order, or give one to a crystal that really has none."], "caution": "Some of these results are doubtful; see the notes after them.", "values": {"sites": {"N": {"Vzz_1e21_V_per_m2": 4.29, "asymmetry": 0.2, "Vzz_axis": "towards a neighbouring O", "isotope": "14N", "quadrupole_coupling_size_MHz": 2.12, "highest_NQR_line_MHz": 1.7}, "H1": {"Vzz_1e21_V_per_m2": 2.7, "asymmetry": 0.08, "isotope": "2H", "quadrupole_coupling_size_MHz": 0.186, "highest_NQR_line_MHz": 0.144}, "H2": {"Vzz_1e21_V_per_m2": 2.72, "asymmetry": 0.08, "isotope": "2H", "quadrupole_coupling_size_MHz": 0.188, "highest_NQR_line_MHz": 0.145}, "H3": {"Vzz_1e21_V_per_m2": 3.0, "asymmetry": 0.13, "isotope": "2H", "quadrupole_coupling_size_MHz": 0.207, "highest_NQR_line_MHz": 0.162}, "H4": {"Vzz_1e21_V_per_m2": 4.18, "asymmetry": 0.11, "isotope": "2H", "quadrupole_coupling_size_MHz": 0.289, "highest_NQR_line_MHz": 0.225}, "H5": {"Vzz_1e21_V_per_m2": 2.8, "asymmetry": 0.02, "isotope": "2H", "quadrupole_coupling_size_MHz": 0.194, "highest_NQR_line_MHz": 0.146}, "H6": {"Vzz_1e21_V_per_m2": 2.67, "asymmetry": 0.04, "isotope": "2H", "quadrupole_coupling_size_MHz": 0.184, "highest_NQR_line_MHz": 0.14}, "H7": {"Vzz_1e21_V_per_m2": 3.81, "asymmetry": 0.13, "isotope": "2H", "quadrupole_coupling_size_MHz": 0.263, "highest_NQR_line_MHz": 0.206}, "H8": {"Vzz_1e21_V_per_m2": 4.25, "asymmetry": 0.1, "isotope": "2H", "quadrupole_coupling_size_MHz": 0.294, "highest_NQR_line_MHz": 0.227}, "Eu": {"Vzz_1e21_V_per_m2": null}, "C1": {"Vzz_1e21_V_per_m2": -3.25, "asymmetry": 0.35}, "C2": {"Vzz_1e21_V_per_m2": 3.8, "asymmetry": 0.29}, "C3": {"Vzz_1e21_V_per_m2": 3.41, "asymmetry": 0.23}, "C4": {"Vzz_1e21_V_per_m2": 2.66, "asymmetry": 0.25}, "C5": {"Vzz_1e21_V_per_m2": -3.42, "asymmetry": 0.32}, "C6": {"Vzz_1e21_V_per_m2": 3.73, "asymmetry": 0.1}, "C7": {"Vzz_1e21_V_per_m2": 3.51, "asymmetry": 0.31}, "C8": {"Vzz_1e21_V_per_m2": 3.72, "asymmetry": 0.24}, "O1": {"Vzz_1e21_V_per_m2": 26.1, "asymmetry": 0.38, "isotope": "17O", "quadrupole_coupling_size_MHz": 16.2, "highest_NQR_line_MHz": 4.72}, "O2": {"Vzz_1e21_V_per_m2": -13.2, "asymmetry": 0.65, "isotope": "17O", "quadrupole_coupling_size_MHz": 8.15, "highest_NQR_line_MHz": 2.29}, "O3": {"Vzz_1e21_V_per_m2": -10.9, "asymmetry": 0.72, "isotope": "17O", "quadrupole_coupling_size_MHz": 6.74, "highest_NQR_line_MHz": 1.87}, "O4": {"Vzz_1e21_V_per_m2": -11.9, "asymmetry": 0.63, "isotope": "17O", "quadrupole_coupling_size_MHz": 7.34, "highest_NQR_line_MHz": 2.06}, "O5": {"Vzz_1e21_V_per_m2": -12.4, "asymmetry": 0.42, "isotope": "17O", "quadrupole_coupling_size_MHz": 7.68, "highest_NQR_line_MHz": 2.23}, "O6": {"Vzz_1e21_V_per_m2": -12.4, "asymmetry": 0.43, "isotope": "17O", "quadrupole_coupling_size_MHz": 7.69, "highest_NQR_line_MHz": 2.23}, "O7": {"Vzz_1e21_V_per_m2": -12.9, "asymmetry": 0.9, "isotope": "17O", "quadrupole_coupling_size_MHz": 7.97, "highest_NQR_line_MHz": 2.14}, "O8": {"Vzz_1e21_V_per_m2": -15.2, "asymmetry": 0.76, "isotope": "17O", "quadrupole_coupling_size_MHz": 9.44, "highest_NQR_line_MHz": 2.6}, "O9": {"Vzz_1e21_V_per_m2": -12.3, "asymmetry": 0.48, "isotope": "17O", "quadrupole_coupling_size_MHz": 7.63, "highest_NQR_line_MHz": 2.2}}}, "structure": {"cell": {"a": 6.883, "b": 8.057, "c": 10.181, "alpha": 77.93, "beta": 73.65, "gamma": 92.36}, "sites": [["N", "2i", 0.1096, 0.2322, 0.0442], ["H", "2i", 0.015, 0.4275, 0.9156], ["H", "2i", 0.2087, 0.0327, 0.1624], ["H", "2i", 0.2424, 0.6878, 0.4368], ["H", "2i", 0.2994, 0.6876, 0.7095], ["H", "2i", 0.3241, 0.0484, 0.7198], ["H", "2i", 0.3521, 0.902, 0.9557], ["H", "2i", 0.4136, 0.6447, 0.5668], ["H", "2i", 0.4269, 0.6947, 0.3053], ["Eu", "2i", 0.2293, 0.3599, 0.3179], ["C", "2i", 0.0899, 0.312, 0.9187], ["C", "2i", 0.0961, 0.9577, 0.4704], ["C", "2i", 0.1393, 0.337, 0.6633], ["C", "2i", 0.1651, 0.2468, 0.8011], ["C", "2i", 0.2006, 0.086, 0.0576], ["C", "2i", 0.2629, 0.0988, 0.8121], ["C", "2i", 0.279, 0.0184, 0.9426], ["C", "2i", 0.4657, 0.5902, 0.0015], ["O", "2i", 0.0406, 0.298, 0.1543], ["O", "2i", 0.0352, 0.4611, 0.6607], ["O", "2i", 0.0965, 0.8045, 0.5312], ["O", "2i", 0.2259, 0.2789, 0.5591], ["O", "2i", 0.234, 0.0446, 0.3682], ["O", "2i", 0.3612, 0.6122, 0.1179], ["O", "2i", 0.347, 0.6191, 0.3925], ["O", "2i", 0.4243, 0.6498, 0.6591], ["O", "2i", 0.4782, 0.3004, 0.1128]], "relaxed_in": "r²SCAN+rVV10", "starting_structure": "a measured one from the Crystallography Open Database"}, "ground_state": {"method": "r²SCAN+rVV10", "program": "dft", "energy_above_hull_meV_per_atom": 198, "magnetic_order": "ferromagnetic", "kind_of_order_is_decided_in_this_method": false}, "notes_on_the_results": {"notes": ["In 10²¹ V/m², Vzz comes out as +4.71 (asymmetry 0.30) at Eu. That isn't given as a value, since the f shell isn't half full, and this calculation can't be relied on for which of its orbitals are filled.", "By Löwdin's projections, N's p orbital along the axis of Vzz holds 1.03 electrons, and the two across it 1.27 each on average. These counts move charge from anions to cations, so they compare only between sites with like neighbours, and to about 0.03 electron. In our tests such counts followed large changes of a gradient, but not always those of about 10%.", "Where the asymmetry is near 1, Vzz's sign and axis say little.", "The remaining notes are on the crystal's structure and ground state.", "The crystal's relaxation moved far from the starting structure.", "Its Eu has a moment of about 6 μB, which marks it as trivalent, or nearly so. The real trivalent ion has no moment in its ground state, since its orbital moment, which is left out here, cancels its spin. r²SCAN+rVV10 also puts its one empty majority-spin 4f level at or just above the Fermi level, which closes any real gap or makes it far too narrow.", "The magnetic order is undecided, since the lowest states are too close to rank with confidence.", "The gap depends on the order: in r²SCAN+rVV10 and on the same k-points, another state, with opposed spins and no net moment, has a gap that is 0.07 eV wider."]}, "run_times": {"this_property": ["r²SCAN+rVV10 single point with electric field gradients (54 atoms, 84 k-points, spin-polarised): 4.3 min on 16 vCPUs (AMD EPYC).", "r²SCAN+rVV10 single point (54 atoms, 84 k-points, spin-polarised): 5.2 min on 16 vCPUs (AMD EPYC).", "Together these used 2.5 vCPU-hours."]}}